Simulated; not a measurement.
{"formula": "CaIn2I2Br2", "space_group": "C2/m", "property": "band gap", "method": {"name": "HSE06, without phonons or spin–orbit coupling, but for the values that name the coupling", "program": "dft", "known_error": "In our tests on 31 oxides and halides of Zn, Cd, Ga, In, Ge, Sn or Sb, HSE06's gap was nearly always narrower than the measured one, by 0.55 eV on average."}, "notes": ["HSE06's band edges were sought on its k-mesh, at points where the ground state's bands lie at or near their edges, and where its own levels pointed to a narrower gap. So a place that symmetry doesn't fix is usually taken from those bands, and is only rough.", "The change that spin–orbit coupling makes to the gap is from HSE06 made self-consistent with it.", "Coordinates of k are in the reciprocal axes of the conventional cell."], "caution": "The crystal's structure or ground state is in some doubt; see the notes after the results.", "values": {"band_gap_eV": 3.21, "gap_type": "indirect", "valence_top_at": "near k = (0, 0.23, 0)", "conduction_bottom_at": "near k = (0.18, 0, −0.52)", "least_direct_gap_eV": 3.5, "least_direct_gap_at": "near k = (0.18, 0, −0.52)", "band_gap_with_spin_orbit_eV": 3.18, "least_direct_gap_with_spin_orbit_eV": 3.4}, "structure": {"cell": {"a": 15.297, "b": 4.46, "c": 8.941, "beta": 121.74}, "sites": [["Ca", "2a", 0, 0, 0], ["In", "4i", 0.1291, 0, 0.5575], ["I", "4i", 0.4468, 0, 0.1872], ["Br", "4i", 0.2056, 0, 0.2944]], "relaxed_in": "r²SCAN+rVV10", "starting_structure": "a calculated one from the Alexandria database"}, "ground_state": {"method": "r²SCAN+rVV10", "program": "dft", "energy_above_hull_meV_per_atom": 75, "band_gap_eV": 2.82, "band_gap_with_spin_orbit_eV": 2.78, "magnetic_order": "none"}, "notes_on_the_results": {"notes": ["The remaining notes are on the crystal's structure and ground state.", "The crystal's strongest bonds, judged by their lengths, formed layers before its relaxation, and now form a three-dimensional network."]}, "run_times": {"this_property": ["HSE06 single point with band energies, 2 runs (7 atoms): 7 s (24 k-points, bands at 3 k-points) and 10 s (45 k-points, bands at 10 k-points) on 16 vCPUs (AMD EPYC).", "HSE06+SOC single point with band energies (7 atoms, 24 k-points, bands at 3 k-points): 2.2 min on 16 vCPUs (Intel Xeon).", "Together these used 40 vCPU-minutes."]}}